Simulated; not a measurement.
{"material": "amorphous Nb₀.₈Ti₀.₂O₁.₄₆N₀.₆₃ on 4H-SiC", "family": "amorphous insulators on GaN and silicon carbide", "design": {"channel": "4H-SiC", "host": "Nb", "guest": "Ti", "share": 0.2, "nitrogen": 0.3}, "what": "one periodic stack of amorphous Nb₀.₈Ti₀.₂O₁.₄₆N₀.₆₃ and 4H-SiC(0001), with two interfaces", "formula": "Nb24Ti6C120H24N22O51Si120", "method": "Quenched from the melt with the learned potential PET-MAD, and partly relaxed in r²SCAN with the channel's inner planes held. The barriers use this stack's line-up, HSE06 edges for the channel, and dielectric-dependent PBE0 edges for the vibrating glass. The channel is two mirrored halves, whose backs are capped with hydrogen and face each other across a gap.", "check_against_measurements": {"summary": "Barriers for holes were compared with 18 photoemission values from three groups, mostly of simple oxides on GaN. A change of insulator within one group's values was 0.63 eV off, against 1.03 eV for predicting no change, but among the metal oxides alone it was hardly better than predicting no change. Barriers for electrons failed the same check (1.6 eV off, no better than no change), and oxynitrides, the interface's own dipole and the other properties are unchecked.", "properties": {"barrier for holes": {"bar": "missed, with an error in a change of 0.63 eV, where 0.5 was allowed and predicting no change gives 1.03", "least_change_taken_as_resolved": "0.65 eV"}}, "failed": {"barrier for electrons": "an error in a change of 1.63 eV, against a bar of 0.50 and 1.60 for predicting no change"}}, "known_limit": "Against 12 measured cases on GaN and SiC, ten of this method's conduction edges were within about 0.8 eV, as often high as low. MgO's was about 3 eV too low, and that of an oxide of Al and Ti 1.5 eV too high. So a change in the barrier for electrons between insulators was no better than predicting none.", "caveats": ["By our own rule, a cell is partly crystallised if its cations' strongest Bragg peak is over half a perfect crystal's. Glassy ones have 0.15 to 0.4 of it, and some lie between.", "The hybrid's gaps of these glasses can miss those of real films by about 2 eV either way. Silica's is 9.9 eV against a measured 8.9 (Afanas'ev and Stesmans, 2000), and MgO's barriers on GaN are 2.3 eV for holes and 0.1 for electrons, against a measured 1.2 and 2.8 (Supardan and colleagues, 2019)."], "quench_ps": 14.1, "partly_crystallised": false, "strongest_bragg_peak_of_the_cations": 0.357, "barriers_ev": {"electrons": -1.053, "holes": 1.216}, "r2scan_gap_at_one_k_point_ev": 1.185, "largest_force_left_ev_angstrom": 0.456, "structure_from_learned_potential": {"lattice_angstrom": [[9.228, 5.328, 0.0], [-9.228, 5.328, 0.0], [0.0, 0.0, 45.733]], "sites_fractional": [["Si", 0.9977, 0.4987, 0.5985], ["Si", 0.1615, 0.8285, 0.5983], ["Si", 0.0022, 0.9998, 0.6009], ["Si", 0.1648, 0.3337, 0.5987], ["Si", 0.3307, 0.6693, 0.5996], ["Si", 0.3308, 0.1695, 0.5985], ["Si", 0.4985, 0.5028, 0.5991], ["Si", 0.6631, 0.8316, 0.5992], ["Si", 0.4945, 0.9992, 0.599], ["Si", 0.6651, 0.3324, 0.5988], ["Si", 0.831, 0.6654, 0.5977], ["Si", 0.8341, 0.1685, 0.5998], ["C", 0.1643, 0.6648, 0.5847], ["C", 0.3285, 0.9999, 0.5856], ["C", 0.1637, 0.1664, 0.5851], ["C", 0.3316, 0.502, 0.5857], ["C", 0.4981, 0.8345, 0.5853], ["C", 0.4997, 0.3354, 0.5856], ["C", 0.6645, 0.6666, 0.5851], ["C", 0.8336, 0.9995, 0.5872], ["C", 0.6647, 0.165, 0.5862], ["C", 0.8308, 0.4973, 0.5848], ["C", 0.9985, 0.8341, 0.5854], ["C", 0.9989, 0.3333, 0.5851], ["Si", 0.1663, 0.6661, 0.5439], ["Si", 0.3322, 0.9998, 0.5442], ["Si", 0.1657, 0.1661, 0.5442], ["Si", 0.3329, 0.5005, 0.5444], ["Si", 0.4996, 0.8335, 0.5442], ["Si", 0.5002, 0.334, 0.5442], ["Si", 0.666, 0.6665, 0.5441], ["Si", 0.8337, 0.9999, 0.5449], ["Si", 0.6665, 0.1662, 0.5445], ["Si", 0.8328, 0.4992, 0.5439], ["Si", 1.0, 0.8341, 0.5442], ["Si", 0.9999, 0.3334, 0.5441], ["C", 0.1667, 0.5, 0.5305], ["C", 0.3333, 0.8333, 0.5305], ["C", 0.1667, 1.0, 0.5305], ["C", 0.3333, 0.3333, 0.5305], ["C", 0.5, 0.6667, 0.5305], ["C", 0.5, 0.1667, 0.5305], ["C", 0.6667, 0.5, 0.5305], ["C", 0.8333, 0.8333, 0.5305], ["C", 0.6667, 1.0, 0.5305], ["C", 0.8333, 0.3333, 0.5305], ["C", 0.0, 0.6667, 0.5305], ["C", 0.0, 0.1667, 0.5305], ["Si", 0.1667, 0.5, 0.4891], ["Si", 0.3333, 0.8333, 0.4891], ["Si", 0.1667, 1.0, 0.4891], ["Si", 0.3333, 0.3333, 0.4891], ["Si", 0.5, 0.6667, 0.4891], ["Si", 0.5, 0.1667, 0.4891], ["Si", 0.6667, 0.5, 0.4891], ["Si", 0.8333, 0.8333, 0.4891], ["Si", 0.6667, 1.0, 0.4891], ["Si", 0.8333, 0.3333, 0.4891], ["Si", 0.0, 0.6667, 0.4891], ["Si", 0.0, 0.1667, 0.4891], ["C", 0.1667, 0.6667, 0.4753], ["C", 0.3333, 0.0, 0.4753], ["C", 0.1667, 0.1667, 0.4753], ["C", 0.3333, 0.5, 0.4753], ["C", 0.5, 0.8333, 0.4753], ["C", 0.5, 0.3333, 0.4753], ["C", 0.6667, 0.6667, 0.4753], ["C", 0.8333, 0.0, 0.4753], ["C", 0.6667, 0.1667, 0.4753], ["C", 0.8333, 0.5, 0.4753], ["C", 0.0, 0.8333, 0.4753], ["C", 0.0, 0.3333, 0.4753], ["Si", 0.1667, 0.6667, 0.434], ["Si", 0.3333, 0.0, 0.434], ["Si", 0.1667, 0.1667, 0.434], ["Si", 0.3333, 0.5, 0.434], ["Si", 0.5, 0.8333, 0.434], ["Si", 0.5, 0.3333, 0.434], ["Si", 0.6667, 0.6667, 0.434], ["Si", 0.8333, 0.0, 0.434], ["Si", 0.6667, 0.1667, 0.434], ["Si", 0.8333, 0.5, 0.434], ["Si", 0.0, 0.8333, 0.434], ["Si", 0.0, 0.3333, 0.434], ["C", 1.0, 0.5, 0.4204], ["C", 0.1667, 0.8333, 0.4204], ["C", 0.0, 0.0, 0.4204], ["C", 0.1667, 0.3333, 0.4204], ["C", 0.3333, 0.6667, 0.4204], ["C", 0.3333, 0.1667, 0.4204], ["C", 0.5, 0.5, 0.4204], ["C", 0.6667, 0.8333, 0.4204], ["C", 0.5, 1.0, 0.4204], ["C", 0.6667, 0.3333, 0.4204], ["C", 0.8333, 0.6667, 0.4204], ["C", 0.8333, 0.1667, 0.4204], ["Si", 1.0, 0.5, 0.379], ["Si", 0.1667, 0.8333, 0.379], ["Si", 0.0, 0.0, 0.379], ["Si", 0.1667, 0.3333, 0.379], ["Si", 0.3333, 0.6667, 0.379], ["Si", 0.3333, 0.1667, 0.379], ["Si", 0.5, 0.5, 0.379], ["Si", 0.6667, 0.8333, 0.379], ["Si", 0.5, 1.0, 0.379], ["Si", 0.6667, 0.3333, 0.379], ["Si", 0.8333, 0.6667, 0.379], ["Si", 0.8333, 0.1667, 0.379], ["C", 0.1667, 0.6667, 0.3652], ["C", 0.3333, 0.0, 0.3652], ["C", 0.1667, 0.1667, 0.3652], ["C", 0.3333, 0.5, 0.3652], ["C", 0.5, 0.8333, 0.3652], ["C", 0.5, 0.3333, 0.3652], ["C", 0.6667, 0.6667, 0.3652], ["C", 0.8333, 0.0, 0.3652], ["C", 0.6667, 0.1667, 0.3652], ["C", 0.8333, 0.5, 0.3652], ["C", 0.0, 0.8333, 0.3652], ["C", 0.0, 0.3333, 0.3652], ["H", 0.1667, 0.6667, 0.3418], ["H", 0.3333, 0.0, 0.3418], ["H", 0.1667, 0.1667, 0.3418], ["H", 0.3333, 0.5, 0.3418], ["H", 0.5, 0.8333, 0.3418], ["H", 0.5, 0.3333, 0.3418], ["H", 0.6667, 0.6667, 0.3418], ["H", 0.8333, 0.0, 0.3418], ["H", 0.6667, 0.1667, 0.3418], ["H", 0.8333, 0.5, 0.3418], ["H", 0.0, 0.8333, 0.3418], ["H", 0.0, 0.3333, 0.3418], ["Si", 0.0016, 0.5022, 0.9992], ["Si", 0.1695, 0.8391, 0.9993], ["Si", 0.9995, 0.0011, 0.0006], ["Si", 0.1672, 0.3371, 0.0005], ["Si", 0.3354, 0.6689, 0.0008], ["Si", 0.3349, 0.1671, 0.9996], ["Si", 0.4968, 0.4984, 0.9983], ["Si", 0.6681, 0.8364, 0.0005], ["Si", 0.5008, 0.0012, 0.0008], ["Si", 0.669, 0.3331, 0.9996], ["Si", 0.8354, 0.6683, 0.9987], ["Si", 0.8348, 0.1687, 0.9998], ["C", 0.1685, 0.6699, 0.0134], ["C", 0.3352, 0.0022, 0.0142], ["C", 0.1682, 0.1691, 0.013], ["C", 0.3339, 0.5017, 0.0142], ["C", 0.501, 0.8347, 0.0142], ["C", 0.5013, 0.3346, 0.0128], ["C", 0.6658, 0.6666, 0.0122], ["C", 0.8337, 0.0017, 0.0144], ["C", 0.6676, 0.1665, 0.0141], ["C", 0.8343, 0.5009, 0.0134], ["C", 0.0013, 0.8357, 0.0138], ["C", 0.0003, 0.3353, 0.0139], ["Si", 0.1666, 0.6671, 0.0547], ["Si", 0.3335, 0.0003, 0.0551], ["Si", 0.167, 0.167, 0.0547], ["Si", 0.3335, 0.5003, 0.0551], ["Si", 0.5002, 0.8336, 0.0553], ["Si", 0.5004, 0.3337, 0.0545], ["Si", 0.6665, 0.6664, 0.0542], ["Si", 0.8333, 0.0002, 0.0552], ["Si", 0.667, 0.1667, 0.055], ["Si", 0.8336, 0.5002, 0.0546], ["Si", 0.0001, 0.8335, 0.0548], ["Si", 0.9998, 0.3338, 0.0549], ["C", 0.1667, 0.5, 0.0687], ["C", 0.3333, 0.8333, 0.0687], ["C", 0.1667, 1.0, 0.0687], ["C", 0.3333, 0.3333, 0.0687], ["C", 0.5, 0.6667, 0.0687], ["C", 0.5, 0.1667, 0.0687], ["C", 0.6667, 0.5, 0.0687], ["C", 0.8333, 0.8333, 0.0687], ["C", 0.6667, 1.0, 0.0687], ["C", 0.8333, 0.3333, 0.0687], ["C", 0.0, 0.6667, 0.0687], ["C", 0.0, 0.1667, 0.0687], ["Si", 0.1667, 0.5, 0.1101], ["Si", 0.3333, 0.8333, 0.1101], ["Si", 0.1667, 1.0, 0.1101], ["Si", 0.3333, 0.3333, 0.1101], ["Si", 0.5, 0.6667, 0.1101], ["Si", 0.5, 0.1667, 0.1101], ["Si", 0.6667, 0.5, 0.1101], ["Si", 0.8333, 0.8333, 0.1101], ["Si", 0.6667, 1.0, 0.1101], ["Si", 0.8333, 0.3333, 0.1101], ["Si", 0.0, 0.6667, 0.1101], ["Si", 0.0, 0.1667, 0.1101], ["C", 0.1667, 0.6667, 0.1239], ["C", 0.3333, 0.0, 0.1239], ["C", 0.1667, 0.1667, 0.1239], ["C", 0.3333, 0.5, 0.1239], ["C", 0.5, 0.8333, 0.1239], ["C", 0.5, 0.3333, 0.1239], ["C", 0.6667, 0.6667, 0.1239], ["C", 0.8333, 0.0, 0.1239], ["C", 0.6667, 0.1667, 0.1239], ["C", 0.8333, 0.5, 0.1239], ["C", 0.0, 0.8333, 0.1239], ["C", 0.0, 0.3333, 0.1239], ["Si", 0.1667, 0.6667, 0.1652], ["Si", 0.3333, 0.0, 0.1652], ["Si", 0.1667, 0.1667, 0.1652], ["Si", 0.3333, 0.5, 0.1652], ["Si", 0.5, 0.8333, 0.1652], ["Si", 0.5, 0.3333, 0.1652], ["Si", 0.6667, 0.6667, 0.1652], ["Si", 0.8333, 0.0, 0.1652], ["Si", 0.6667, 0.1667, 0.1652], ["Si", 0.8333, 0.5, 0.1652], ["Si", 0.0, 0.8333, 0.1652], ["Si", 0.0, 0.3333, 0.1652], ["C", 1.0, 0.5, 0.1788], ["C", 0.1667, 0.8333, 0.1788], ["C", 0.0, 0.0, 0.1788], ["C", 0.1667, 0.3333, 0.1788], ["C", 0.3333, 0.6667, 0.1788], ["C", 0.3333, 0.1667, 0.1788], ["C", 0.5, 0.5, 0.1788], ["C", 0.6667, 0.8333, 0.1788], ["C", 0.5, 1.0, 0.1788], ["C", 0.6667, 0.3333, 0.1788], ["C", 0.8333, 0.6667, 0.1788], ["C", 0.8333, 0.1667, 0.1788], ["Si", 1.0, 0.5, 0.2202], ["Si", 0.1667, 0.8333, 0.2202], ["Si", 0.0, 0.0, 0.2202], ["Si", 0.1667, 0.3333, 0.2202], ["Si", 0.3333, 0.6667, 0.2202], ["Si", 0.3333, 0.1667, 0.2202], ["Si", 0.5, 0.5, 0.2202], ["Si", 0.6667, 0.8333, 0.2202], ["Si", 0.5, 1.0, 0.2202], ["Si", 0.6667, 0.3333, 0.2202], ["Si", 0.8333, 0.6667, 0.2202], ["Si", 0.8333, 0.1667, 0.2202], ["C", 0.1667, 0.6667, 0.234], ["C", 0.3333, 0.0, 0.234], ["C", 0.1667, 0.1667, 0.234], ["C", 0.3333, 0.5, 0.234], ["C", 0.5, 0.8333, 0.234], ["C", 0.5, 0.3333, 0.234], ["C", 0.6667, 0.6667, 0.234], ["C", 0.8333, 0.0, 0.234], ["C", 0.6667, 0.1667, 0.234], ["C", 0.8333, 0.5, 0.234], ["C", 0.0, 0.8333, 0.234], ["C", 0.0, 0.3333, 0.234], ["H", 0.1667, 0.6667, 0.2574], ["H", 0.3333, 0.0, 0.2574], ["H", 0.1667, 0.1667, 0.2574], ["H", 0.3333, 0.5, 0.2574], ["H", 0.5, 0.8333, 0.2574], ["H", 0.5, 0.3333, 0.2574], ["H", 0.6667, 0.6667, 0.2574], ["H", 0.8333, 0.0, 0.2574], ["H", 0.6667, 0.1667, 0.2574], ["H", 0.8333, 0.5, 0.2574], ["H", 0.0, 0.8333, 0.2574], ["H", 0.0, 0.3333, 0.2574], ["Nb", 0.2058, 0.4151, 0.7124], ["N", 0.6579, 0.6958, 0.6914], ["O", 0.6616, 0.3225, 0.635], ["O", 0.1536, 0.8056, 0.6341], ["O", 0.6687, 0.006, 0.9191], ["N", 0.2517, 0.5694, 0.8248], ["O", 0.6467, 0.8119, 0.6346], ["Ti", 0.6888, 0.2036, 0.9361], ["O", 0.3315, 0.1515, 0.9639], ["O", 0.9963, 0.5022, 0.6344], ["O", 0.7042, 0.1273, 0.8076], ["O", 0.2102, 0.0165, 0.9033], ["Ti", 0.0467, 0.0773, 0.7538], ["N", 0.9806, 0.6822, 0.7395], ["Nb", 0.2045, 0.1144, 0.8248], ["N", 0.7937, 0.4994, 0.6897], ["Nb", 0.3422, 0.7329, 0.7586], ["O", 0.1319, 0.7136, 0.8561], ["O", 0.3051, 0.3181, 0.813], ["N", 0.1686, 0.2189, 0.6839], ["Nb", 0.0186, 0.3631, 0.9353], ["N", 0.1751, 0.8491, 0.9617], ["O", 0.1058, 0.9962, 0.7265], ["Nb", 0.852, 0.2593, 0.7826], ["O", 0.5107, 0.1537, 0.9186], ["N", 0.8056, 0.2054, 0.744], ["Nb", 0.9077, 0.0294, 0.8817], ["N", 0.0144, 0.5104, 0.9614], ["O", 0.8508, 0.1854, 0.6352], ["Nb", 0.7252, 0.0492, 0.7179], ["O", 0.4965, 0.9954, 0.9645], ["Nb", 0.6427, 0.3115, 0.676], ["O", 0.8409, 0.3318, 0.915], ["Ti", 0.1416, 0.8247, 0.7154], ["O", 0.3318, 0.1918, 0.6339], ["N", 0.0695, 0.0149, 0.7928], ["Nb", 0.329, 0.8508, 0.6621], ["O", 0.6416, 0.1519, 0.6937], ["Nb", 0.1084, 0.8766, 0.8717], ["N", 0.1872, 0.4633, 0.914], ["Ti", 0.3345, 0.3289, 0.6594], ["O", 0.4042, 0.5764, 0.7733], ["O", 0.4779, 0.3154, 0.6839], ["O", 0.9684, 0.1649, 0.912], ["Nb", 0.6213, 0.9333, 0.822], ["O", 0.3063, 0.6099, 0.7242], ["O", 0.4665, 0.8616, 0.8494], ["O", 0.9084, 0.7929, 0.8562], ["O", 0.8415, 0.8876, 0.9091], ["N", 0.8357, 0.9688, 0.7509], ["Nb", 0.6668, 0.8035, 0.7639], ["O", 0.6729, 0.3175, 0.9644], ["O", 0.163, 0.279, 0.7444], ["Nb", 0.5237, 0.6859, 0.6652], ["O", 0.1589, 0.7061, 0.686], ["O", 0.857, 0.4372, 0.7857], ["N", 0.7282, 0.8325, 0.8075], ["N", 0.8531, 0.6726, 0.9619], ["Nb", 0.5015, 0.8429, 0.9335], ["Nb", 0.9888, 0.2254, 0.6671], ["Nb", 0.9107, 0.8528, 0.8172], ["O", 0.6707, 0.8569, 0.9643], ["O", 0.0293, 0.2792, 0.7941], ["O", 0.353, 0.6749, 0.9643], ["O", 0.4665, 0.9897, 0.6345], ["O", 0.1427, 0.5413, 0.7672], ["O", 0.3571, 0.8632, 0.9163], ["Nb", 0.3286, 0.0223, 0.9341], ["O", 0.4719, 0.8235, 0.6812], ["Nb", 0.0988, 0.0049, 0.6769], ["Nb", 0.281, 0.7585, 0.8304], ["N", 0.0696, 0.0586, 0.8558], ["O", 0.1651, 0.3278, 0.6345], ["Nb", 0.0136, 0.6254, 0.7751], ["N", 0.8455, 0.6567, 0.6342], ["O", 0.7682, 0.0116, 0.8561], ["O", 0.0228, 0.736, 0.9034], ["O", 0.4694, 0.4866, 0.9631], ["Nb", 0.0088, 0.6825, 0.9431], ["Nb", 0.9594, 0.6297, 0.6591], ["O", 0.3009, 0.8607, 0.7374], ["O", 0.9826, 0.0027, 0.9649], ["Nb", 0.7944, 0.6608, 0.7114], ["O", 0.4878, 0.5076, 0.6352], ["N", 0.4937, 0.8408, 0.7901], ["O", 0.3575, 0.4954, 0.6808], ["N", 0.0359, 0.3793, 0.6934], ["O", 0.0217, 0.004, 0.6372], ["O", 0.3355, 0.6881, 0.6354], ["N", 0.9618, 0.7982, 0.6882], ["N", 0.259, 0.9794, 0.6807], ["N", 0.2585, 0.9795, 0.8384], ["Ti", 0.3405, 0.5198, 0.9397], ["Ti", 0.8425, 0.0057, 0.9431], ["O", 0.703, 0.6586, 0.7497], ["O", 0.1704, 0.3554, 0.9646], ["O", 0.5604, 0.86, 0.7363], ["O", 0.2122, 0.772, 0.7906], ["O", 0.4808, 0.6753, 0.9171], ["Nb", 0.2438, 0.4459, 0.7956], ["N", 0.8634, 0.0613, 0.6908], ["O", 0.9217, 0.7036, 0.8002], ["N", 0.8412, 0.1717, 0.9619]]}, "structure_after_r2scan": {"lattice_angstrom": [[9.228, 5.328, 0.0], [-9.228, 5.328, 0.0], [0.0, 0.0, 45.733]], "sites_fractional": [["Si", 0.9996, 0.5001, 0.5987], ["Si", 0.1633, 0.8339, 0.5985], ["Si", 0.9989, 0.0017, 0.599], ["Si", 0.1676, 0.3341, 0.5987], ["Si", 0.3325, 0.6697, 0.5997], ["Si", 0.3294, 0.1657, 0.5986], ["Si", 0.4994, 0.5021, 0.5991], ["Si", 0.6638, 0.8308, 0.599], ["Si", 0.4962, 0.9981, 0.5993], ["Si", 0.6664, 0.332, 0.5994], ["Si", 0.8334, 0.6664, 0.5981], ["Si", 0.8347, 0.168, 0.5995], ["C", 0.1658, 0.6682, 0.5856], ["C", 0.331, 0.0002, 0.5854], ["C", 0.1651, 0.1671, 0.5847], ["C", 0.3331, 0.5026, 0.5858], ["C", 0.4992, 0.8339, 0.5853], ["C", 0.4992, 0.3334, 0.5865], ["C", 0.6659, 0.6658, 0.5853], ["C", 0.8311, 0.9993, 0.5861], ["C", 0.6654, 0.1652, 0.5864], ["C", 0.8315, 0.4974, 0.5851], ["C", 0.9991, 0.8356, 0.5851], ["C", 0.0008, 0.3343, 0.5855], ["Si", 0.1667, 0.6669, 0.5442], ["Si", 0.3326, 0.9998, 0.5441], ["Si", 0.1662, 0.1665, 0.5439], ["Si", 0.3333, 0.5008, 0.5443], ["Si", 0.4998, 0.8333, 0.5442], ["Si", 0.5, 0.3335, 0.5445], ["Si", 0.6663, 0.6663, 0.5441], ["Si", 0.8328, 0.9997, 0.5445], ["Si", 0.6665, 0.1661, 0.5445], ["Si", 0.8328, 0.4991, 0.5441], ["Si", 1.0, 0.834, 0.544], ["Si", 0.0002, 0.3335, 0.5442], ["C", 0.1667, 0.5, 0.5305], ["C", 0.3333, 0.8333, 0.5305], ["C", 0.1667, 1.0, 0.5305], ["C", 0.3333, 0.3333, 0.5305], ["C", 0.5, 0.6667, 0.5305], ["C", 0.5, 0.1667, 0.5305], ["C", 0.6667, 0.5, 0.5305], ["C", 0.8333, 0.8333, 0.5305], ["C", 0.6667, 1.0, 0.5305], ["C", 0.8333, 0.3333, 0.5305], ["C", 0.0, 0.6667, 0.5305], ["C", 0.0, 0.1667, 0.5305], ["Si", 0.1667, 0.5, 0.4891], ["Si", 0.3333, 0.8333, 0.4891], ["Si", 0.1667, 1.0, 0.4891], ["Si", 0.3333, 0.3333, 0.4891], ["Si", 0.5, 0.6667, 0.4891], ["Si", 0.5, 0.1667, 0.4891], ["Si", 0.6667, 0.5, 0.4891], ["Si", 0.8333, 0.8333, 0.4891], ["Si", 0.6667, 1.0, 0.4891], ["Si", 0.8333, 0.3333, 0.4891], ["Si", 0.0, 0.6667, 0.4891], ["Si", 0.0, 0.1667, 0.4891], ["C", 0.1667, 0.6667, 0.4753], ["C", 0.3333, 0.0, 0.4753], ["C", 0.1667, 0.1667, 0.4753], ["C", 0.3333, 0.5, 0.4753], ["C", 0.5, 0.8333, 0.4753], ["C", 0.5, 0.3333, 0.4753], ["C", 0.6667, 0.6667, 0.4753], ["C", 0.8333, 0.0, 0.4753], ["C", 0.6667, 0.1667, 0.4753], ["C", 0.8333, 0.5, 0.4753], ["C", 0.0, 0.8333, 0.4753], ["C", 0.0, 0.3333, 0.4753], ["Si", 0.1667, 0.6667, 0.434], ["Si", 0.3333, 0.0, 0.434], ["Si", 0.1667, 0.1667, 0.434], ["Si", 0.3333, 0.5, 0.434], ["Si", 0.5, 0.8333, 0.434], ["Si", 0.5, 0.3333, 0.434], ["Si", 0.6667, 0.6667, 0.434], ["Si", 0.8333, 0.0, 0.434], ["Si", 0.6667, 0.1667, 0.434], ["Si", 0.8333, 0.5, 0.434], ["Si", 0.0, 0.8333, 0.434], ["Si", 0.0, 0.3333, 0.434], ["C", 1.0, 0.5, 0.4204], ["C", 0.1667, 0.8333, 0.4204], ["C", 0.0, 0.0, 0.4204], ["C", 0.1667, 0.3333, 0.4204], ["C", 0.3333, 0.6667, 0.4204], ["C", 0.3333, 0.1667, 0.4204], ["C", 0.5, 0.5, 0.4204], ["C", 0.6667, 0.8333, 0.4204], ["C", 0.5, 1.0, 0.4204], ["C", 0.6667, 0.3333, 0.4204], ["C", 0.8333, 0.6667, 0.4204], ["C", 0.8333, 0.1667, 0.4204], ["Si", 1.0, 0.5, 0.379], ["Si", 0.1667, 0.8333, 0.379], ["Si", 0.0, 0.0, 0.379], ["Si", 0.1667, 0.3333, 0.379], ["Si", 0.3333, 0.6667, 0.379], ["Si", 0.3333, 0.1667, 0.379], ["Si", 0.5, 0.5, 0.379], ["Si", 0.6667, 0.8333, 0.379], ["Si", 0.5, 1.0, 0.379], ["Si", 0.6667, 0.3333, 0.379], ["Si", 0.8333, 0.6667, 0.379], ["Si", 0.8333, 0.1667, 0.379], ["C", 0.1667, 0.6667, 0.3652], ["C", 0.3333, 0.0, 0.3652], ["C", 0.1667, 0.1667, 0.3652], ["C", 0.3333, 0.5, 0.3652], ["C", 0.5, 0.8333, 0.3652], ["C", 0.5, 0.3333, 0.3652], ["C", 0.6667, 0.6667, 0.3652], ["C", 0.8333, 0.0, 0.3652], ["C", 0.6667, 0.1667, 0.3652], ["C", 0.8333, 0.5, 0.3652], ["C", 0.0, 0.8333, 0.3652], ["C", 0.0, 0.3333, 0.3652], ["H", 0.1667, 0.6667, 0.3418], ["H", 0.3333, 0.0, 0.3418], ["H", 0.1667, 0.1667, 0.3418], ["H", 0.3333, 0.5, 0.3418], ["H", 0.5, 0.8333, 0.3418], ["H", 0.5, 0.3333, 0.3418], ["H", 0.6667, 0.6667, 0.3418], ["H", 0.8333, 0.0, 0.3418], ["H", 0.6667, 0.1667, 0.3418], ["H", 0.8333, 0.5, 0.3418], ["H", 0.0, 0.8333, 0.3418], ["H", 0.0, 0.3333, 0.3418], ["Si", 0.0009, 0.5013, 0.9994], ["Si", 0.1683, 0.837, 0.9997], ["Si", 0.9986, 0.9998, 0.0008], ["Si", 0.1666, 0.3358, 0.0008], ["Si", 0.3347, 0.6674, 0.001], ["Si", 0.3341, 0.1655, 0.9999], ["Si", 0.496, 0.4964, 0.9986], ["Si", 0.6673, 0.835, 0.0006], ["Si", 0.4996, 0.9996, 0.0009], ["Si", 0.6681, 0.3315, 0.9998], ["Si", 0.8353, 0.6669, 0.9992], ["Si", 0.8345, 0.1678, 0.9999], ["C", 0.1679, 0.6685, 0.0134], ["C", 0.3345, 0.0008, 0.0142], ["C", 0.1675, 0.1678, 0.0129], ["C", 0.3334, 0.5005, 0.0142], ["C", 0.5005, 0.8337, 0.0141], ["C", 0.5008, 0.333, 0.0128], ["C", 0.6653, 0.6655, 0.0121], ["C", 0.8331, 0.0006, 0.0144], ["C", 0.6669, 0.1652, 0.0139], ["C", 0.8333, 0.4994, 0.0135], ["C", 0.0006, 0.8348, 0.0139], ["C", 0.9999, 0.3344, 0.0138], ["Si", 0.1667, 0.6668, 0.0548], ["Si", 0.3334, 1.0, 0.0552], ["Si", 0.1669, 0.1668, 0.0548], ["Si", 0.3333, 0.5001, 0.0552], ["Si", 0.5, 0.8334, 0.0553], ["Si", 0.5002, 0.3333, 0.0545], ["Si", 0.6663, 0.6661, 0.0543], ["Si", 0.8331, 0.0001, 0.0553], ["Si", 0.6668, 0.1663, 0.055], ["Si", 0.8334, 0.4998, 0.0547], ["Si", 0.0001, 0.8334, 0.0549], ["Si", 0.9996, 0.3336, 0.055], ["C", 0.1667, 0.5, 0.0687], ["C", 0.3333, 0.8333, 0.0687], ["C", 0.1667, 1.0, 0.0687], ["C", 0.3333, 0.3333, 0.0687], ["C", 0.5, 0.6667, 0.0687], ["C", 0.5, 0.1667, 0.0687], ["C", 0.6667, 0.5, 0.0687], ["C", 0.8333, 0.8333, 0.0687], ["C", 0.6667, 1.0, 0.0687], ["C", 0.8333, 0.3333, 0.0687], ["C", 0.0, 0.6667, 0.0687], ["C", 0.0, 0.1667, 0.0687], ["Si", 0.1667, 0.5, 0.1101], ["Si", 0.3333, 0.8333, 0.1101], ["Si", 0.1667, 1.0, 0.1101], ["Si", 0.3333, 0.3333, 0.1101], ["Si", 0.5, 0.6667, 0.1101], ["Si", 0.5, 0.1667, 0.1101], ["Si", 0.6667, 0.5, 0.1101], ["Si", 0.8333, 0.8333, 0.1101], ["Si", 0.6667, 1.0, 0.1101], ["Si", 0.8333, 0.3333, 0.1101], ["Si", 0.0, 0.6667, 0.1101], ["Si", 0.0, 0.1667, 0.1101], ["C", 0.1667, 0.6667, 0.1239], ["C", 0.3333, 0.0, 0.1239], ["C", 0.1667, 0.1667, 0.1239], ["C", 0.3333, 0.5, 0.1239], ["C", 0.5, 0.8333, 0.1239], ["C", 0.5, 0.3333, 0.1239], ["C", 0.6667, 0.6667, 0.1239], ["C", 0.8333, 0.0, 0.1239], ["C", 0.6667, 0.1667, 0.1239], ["C", 0.8333, 0.5, 0.1239], ["C", 0.0, 0.8333, 0.1239], ["C", 0.0, 0.3333, 0.1239], ["Si", 0.1667, 0.6667, 0.1652], ["Si", 0.3333, 0.0, 0.1652], ["Si", 0.1667, 0.1667, 0.1652], ["Si", 0.3333, 0.5, 0.1652], ["Si", 0.5, 0.8333, 0.1652], ["Si", 0.5, 0.3333, 0.1652], ["Si", 0.6667, 0.6667, 0.1652], ["Si", 0.8333, 0.0, 0.1652], ["Si", 0.6667, 0.1667, 0.1652], ["Si", 0.8333, 0.5, 0.1652], ["Si", 0.0, 0.8333, 0.1652], ["Si", 0.0, 0.3333, 0.1652], ["C", 1.0, 0.5, 0.1788], ["C", 0.1667, 0.8333, 0.1788], ["C", 0.0, 0.0, 0.1788], ["C", 0.1667, 0.3333, 0.1788], ["C", 0.3333, 0.6667, 0.1788], ["C", 0.3333, 0.1667, 0.1788], ["C", 0.5, 0.5, 0.1788], ["C", 0.6667, 0.8333, 0.1788], ["C", 0.5, 1.0, 0.1788], ["C", 0.6667, 0.3333, 0.1788], ["C", 0.8333, 0.6667, 0.1788], ["C", 0.8333, 0.1667, 0.1788], ["Si", 1.0, 0.5, 0.2202], ["Si", 0.1667, 0.8333, 0.2202], ["Si", 0.0, 0.0, 0.2202], ["Si", 0.1667, 0.3333, 0.2202], ["Si", 0.3333, 0.6667, 0.2202], ["Si", 0.3333, 0.1667, 0.2202], ["Si", 0.5, 0.5, 0.2202], ["Si", 0.6667, 0.8333, 0.2202], ["Si", 0.5, 1.0, 0.2202], ["Si", 0.6667, 0.3333, 0.2202], ["Si", 0.8333, 0.6667, 0.2202], ["Si", 0.8333, 0.1667, 0.2202], ["C", 0.1667, 0.6667, 0.234], ["C", 0.3333, 0.0, 0.234], ["C", 0.1667, 0.1667, 0.234], ["C", 0.3333, 0.5, 0.234], ["C", 0.5, 0.8333, 0.234], ["C", 0.5, 0.3333, 0.234], ["C", 0.6667, 0.6667, 0.234], ["C", 0.8333, 0.0, 0.234], ["C", 0.6667, 0.1667, 0.234], ["C", 0.8333, 0.5, 0.234], ["C", 0.0, 0.8333, 0.234], ["C", 0.0, 0.3333, 0.234], ["H", 0.1667, 0.6667, 0.2574], ["H", 0.3333, 0.0, 0.2574], ["H", 0.1667, 0.1667, 0.2574], ["H", 0.3333, 0.5, 0.2574], ["H", 0.5, 0.8333, 0.2574], ["H", 0.5, 0.3333, 0.2574], ["H", 0.6667, 0.6667, 0.2574], ["H", 0.8333, 0.0, 0.2574], ["H", 0.6667, 0.1667, 0.2574], ["H", 0.8333, 0.5, 0.2574], ["H", 0.0, 0.8333, 0.2574], ["H", 0.0, 0.3333, 0.2574], ["Nb", 0.2028, 0.4046, 0.7122], ["N", 0.6725, 0.6952, 0.6901], ["O", 0.6689, 0.3239, 0.6358], ["O", 0.1584, 0.8344, 0.6354], ["O", 0.6677, 0.0019, 0.9188], ["N", 0.269, 0.5948, 0.8263], ["O", 0.6511, 0.8096, 0.6345], ["Ti", 0.6882, 0.2003, 0.9365], ["O", 0.3302, 0.1475, 0.964], ["O", 0.005, 0.5096, 0.6346], ["O", 0.7106, 0.142, 0.8103], ["O", 0.2077, 0.0017, 0.9039], ["Ti", 0.0533, 0.0651, 0.7533], ["N", 0.9966, 0.6961, 0.7397], ["Nb", 0.214, 0.1213, 0.8273], ["N", 0.8098, 0.5123, 0.6899], ["Nb", 0.3291, 0.7246, 0.7627], ["O", 0.1441, 0.7192, 0.857], ["O", 0.3064, 0.3266, 0.8158], ["N", 0.1678, 0.1826, 0.6816], ["Nb", 0.0186, 0.3607, 0.9355], ["N", 0.1733, 0.8434, 0.9619], ["O", 0.1507, 0.0005, 0.7338], ["Nb", 0.8577, 0.2663, 0.7844], ["O", 0.509, 0.1474, 0.9184], ["N", 0.8136, 0.1665, 0.7489], ["Nb", 0.9135, 0.0218, 0.8816], ["N", 0.0141, 0.5102, 0.9614], ["O", 0.8514, 0.1785, 0.635], ["Nb", 0.7056, 0.0367, 0.7182], ["O", 0.495, 0.993, 0.9644], ["Nb", 0.6529, 0.3194, 0.6767], ["O", 0.84, 0.3276, 0.9154], ["Ti", 0.166, 0.8461, 0.7166], ["O", 0.3173, 0.1664, 0.6348], ["N", 0.0612, 0.0293, 0.7963], ["Nb", 0.3451, 0.8443, 0.664], ["O", 0.6459, 0.1627, 0.6979], ["Nb", 0.1049, 0.8642, 0.8729], ["N", 0.1859, 0.4571, 0.914], ["Ti", 0.3273, 0.3243, 0.6589], ["O", 0.4044, 0.5903, 0.7746], ["O", 0.4871, 0.3189, 0.6821], ["O", 0.9632, 0.1599, 0.9108], ["Nb", 0.6206, 0.941, 0.8203], ["O", 0.2734, 0.5856, 0.7266], ["O", 0.4855, 0.8838, 0.8511], ["O", 0.9119, 0.8083, 0.8568], ["O", 0.8425, 0.8841, 0.9095], ["N", 0.855, 0.9159, 0.7443], ["Nb", 0.6801, 0.7777, 0.7598], ["O", 0.6719, 0.3142, 0.9644], ["O", 0.1496, 0.2644, 0.7438], ["Nb", 0.535, 0.6801, 0.665], ["O", 0.17, 0.7053, 0.6841], ["O", 0.8489, 0.438, 0.7808], ["N", 0.7105, 0.8259, 0.8022], ["N", 0.8573, 0.6707, 0.9623], ["Nb", 0.5004, 0.8374, 0.9336], ["Nb", 0.9783, 0.1853, 0.6663], ["Nb", 0.8994, 0.8744, 0.8181], ["O", 0.67, 0.8553, 0.9643], ["O", 0.0318, 0.2979, 0.7998], ["O", 0.3535, 0.6721, 0.9644], ["O", 0.4741, 0.9847, 0.6348], ["O", 0.1365, 0.546, 0.7724], ["O", 0.3524, 0.8535, 0.917], ["Nb", 0.3308, 0.0179, 0.9351], ["O", 0.49, 0.8226, 0.6833], ["Nb", 0.1414, 0.9975, 0.666], ["Nb", 0.3008, 0.7959, 0.8306], ["N", 0.0926, 0.0705, 0.8596], ["O", 0.1765, 0.3285, 0.6346], ["Nb", 0.0031, 0.6363, 0.777], ["N", 0.8525, 0.66, 0.6347], ["O", 0.7997, 0.988, 0.8476], ["O", 0.0072, 0.7217, 0.902], ["O", 0.4685, 0.4818, 0.9634], ["Nb", 0.0082, 0.6794, 0.9429], ["Nb", 0.9696, 0.6359, 0.659], ["O", 0.3204, 0.8552, 0.7363], ["O", 0.981, 0.002, 0.9649], ["Nb", 0.82, 0.676, 0.7118], ["O", 0.4908, 0.5028, 0.6354], ["N", 0.467, 0.86, 0.7939], ["O", 0.3629, 0.486, 0.6827], ["N", 0.0364, 0.3498, 0.6901], ["O", 0.0073, 0.0108, 0.635], ["O", 0.3371, 0.6848, 0.6357], ["N", 0.9954, 0.8214, 0.6874], ["N", 0.298, 0.9833, 0.6831], ["N", 0.266, 0.9792, 0.8369], ["Ti", 0.3402, 0.515, 0.9402], ["Ti", 0.8407, 0.0043, 0.9433], ["O", 0.6935, 0.6164, 0.7467], ["O", 0.1682, 0.3537, 0.9648], ["O", 0.5681, 0.8479, 0.7397], ["O", 0.2014, 0.7787, 0.7912], ["O", 0.4811, 0.6713, 0.9173], ["Nb", 0.2455, 0.4576, 0.8002], ["N", 0.8367, 0.0434, 0.691], ["O", 0.9146, 0.7218, 0.8008], ["N", 0.8392, 0.1699, 0.9618]]}, "definitions": "The barrier for holes is the channel's valence edge less the insulator's, and that for electrons is the insulator's conduction edge less the channel's. By our own rule, the glass's valence edge passes over one filled level for every 20 anions, which in oxides usually puts it 0.2 to 0.7 eV under the highest, and with nitrogen can put it further. Its conduction edge passes over up to as many empty levels that are spread over fewer than ten atoms.", "run_times": ["r²SCAN and HSE06 on the channel's crystal (8 atoms): 8 s on 16 vCPUs (Intel Xeon).", "melt, quench and vibrations of the glass with PET-MAD, 6 runs (108 atoms): 1,776 to 2,561 s each on 4 vCPUs (AMD EPYC).", "r²SCAN relaxation of the glass in the DFT code, 6 runs (108 atoms): 323 to 828 s each on 16 vCPUs (AMD EPYC, Intel Xeon).", "levels of the glass in the DFT code, once with HSE06 and twice with dielectric-dependent PBE0, 6 runs (108 atoms): 429 to 941 s each on 16 vCPUs (AMD EPYC, Intel Xeon).", "melt and quench of the insulator on the channel with PET-MAD, 10 runs (271 atoms): 695 to 1,587 s each on 16 vCPUs (AMD EPYC, Intel Xeon).", "r²SCAN relaxation of the stack in the DFT code, 10 runs (367 atoms): 182 to 690 s each on 16 vCPUs (AMD EPYC, Intel Xeon)."]}